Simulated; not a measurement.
{"formula": "CrPaO4", "space_group": "Pbcn", "property": "band gap", "method": {"name": "HSE06, without phonons or spin–orbit coupling, but for the values that name the coupling", "program": "dft", "known_error": "In our tests on 44 magnetic insulators of 3d metals, HSE06 missed the measured gap, mostly an edge of absorption, by 0.7 eV on average, and was usually too wide."}, "notes": ["HSE06's band edges were sought on its k-mesh, at points where the ground state's bands lie at or near their edges, and where its own levels pointed to a narrower gap. So a place that symmetry doesn't fix is usually taken from those bands, and is only rough.", "Excitations within a partly filled d shell can absorb light far below this gap.", "That is with the moments along c, and is only an estimate, since a magnet's band edges may be other states in the two methods.", "Coordinates of k are in the reciprocal axes of the conventional cell.", "The remaining notes are on the crystal's structure and ground state.", "Few compounds of Pa have been made, so a missing competing phase is likelier than usual.", "r²SCAN+U can choose the wrong magnetic order, or give one to a crystal that really has none."], "structure": {"cell": {"a": 4.965, "b": 11.874, "c": 5.076}, "sites": [["Cr", "4c", 0, 0.0627, 0.25], ["Pa", "4c", 0, 0.3348, 0.25], ["O", "8d", 0.2171, 0.1879, 0.0933], ["O", "8d", 0.2248, 0.0509, 0.5686]], "relaxed_in": "r²SCAN+U (U = 1 eV on Cr)", "starting_structure": "a guess, made by putting other elements into another crystal's structure, and relaxing or resizing it with learned potentials"}, "values": {"band_gap_eV": 4.21, "gap_type": "indirect", "valence_top_at": "zone-boundary point k = (0.5, 0.5, 0)", "conduction_bottom_at": "near k = (0.33, 0, 0.5)", "least_direct_gap_eV": 4.26, "least_direct_gap_at": "near k = (0.5, 0.5, 0.12)", "band_gap_with_spin_orbit_eV": 4.0, "sizes_of_the_largest_moments_within_atomic_spheres_μB": {"Cr": 2.43}}, "ground_state": {"method": "r²SCAN+U", "program": "dft", "energy_above_hull_meV_per_atom": 0, "band_gap_eV": 2.56, "band_gap_with_spin_orbit_eV": 2.35, "magnetic_order": "antiferromagnetic"}, "notes_on_the_results": {"notes": ["The gap with spin–orbit coupling is HSE06's, less the 0.21 eV that the coupling takes from the gap in r²SCAN+U on this structure."]}, "run_times": {"this_property": ["HSE06 single point with band energies (24 atoms, 24 k-points, bands at 7 k-points, spin-polarised): 9.7 min on 16 vCPUs (Intel Xeon)."]}}